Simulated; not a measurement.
{"material": "amorphous Ta₅₁Nb₄₉ oxide", "family": "amorphous high-κ oxides", "design": {"base": "Ta", "second": "Nb", "second_percent": 49, "third": null, "third_percent": 0, "fourth": null, "fourth_percent": 0, "nitrogen": 0}, "nominal_atomic_percent": {"Nb": 14.0, "O": 71.43, "Ta": 14.57}, "method": "One cell of this glass, which learned potentials quenched from the melt and DFT then relaxed. One cell's values scatter about the glass's. Springs kept the hot anions from pairing. So fast a quench leaves more disorder than a real glass has, and the composition may really crystallise or unmix. VASP then calculated the cells in r²SCAN+rVV10 at one k-point, without spin. A cell counts as relaxed if no force is over 0.15 eV/Å. A learned potential proposes how the ions follow a strain or a field, and directions in which it slides are pinned. That can leave one cell's modulus a fifth too high. The moduli are Voigt's averages, an upper bound. Neighbours are counted within 1.32 times the cation's usual distance to its three nearest anions, and their means are over the cations. The mean bond length averages each kind of bond's median. The formation energy is from the elements' crystals and molecules, whose runs had their own cutoff and k-meshes, with no correction. The electrons' responses are plain r²SCAN's. The spectrum is of independent electrons on a finer mesh, with the empty bands raised by HSE06's shift. Tauc's line is fitted where α is 30,000 to 200,000 per cm, and no gap is given where it ends well below the cells' lowest transitions. The index is at 633 nm, from ε∞ in a finite field, with that spectrum's dispersion.", "check_against_measurements": {"summary": "Against measurements on dense films and bulk glasses of oxides and oxynitrides, this method's mean error, and its root-mean-square error in a change, were: density 1% low and 5% (45 cases); Young's modulus 18% low and 21% (29 cases); index 1% high and 3% (34 cases); dielectric constant κ 3% low and 37% (76 cases); Tauc gap 13% low and 23% (31 cases, and 1 with no value). Over amorphous materials of all sorts, they were 1% high and 2% for 50 bond lengths, and 1% high and 13% for 53 coordination numbers. No formation energy or thermal conductivity was compared.", "properties": {"density": {"bar": "met", "least_change_taken_as_resolved": "12%"}, "Young's modulus": {"bar": "missed, with an error in a change of 21% (23% among films), against a bar of 11% and 64% for predicting no change", "least_change_taken_as_resolved": "26%"}, "refractive index": {"bar": "missed, with an error in a change of 4.1% among films, against a bar of 3.5% and 19% for predicting no change", "least_change_taken_as_resolved": "7%"}, "dielectric constant κ": {"bar": "missed, with an error in a change of 37% (45% among films), against a bar of 15% and 90% for predicting no change", "least_change_taken_as_resolved": "57%"}, "Tauc gap": {"bar": "missed, with an error in a change of 23%, against a bar of 9% and 39% for predicting no change", "least_change_taken_as_resolved": "26%"}, "mean bond length": {"bar": "missed, with an error in a change of 2.7% among films, against a bar of 2% and 22% for predicting no change", "least_change_taken_as_resolved": "4%"}, "mean coordination number": {"bar": "missed, with an error in a change of 13% (15% among films), against a bar of 10% and 69% for predicting no change", "least_change_taken_as_resolved": "17%"}}}, "atoms_in_the_cell": {"Nb": 13, "O": 70, "Ta": 15}, "density_g_per_cm3": 5.348, "youngs_modulus_gpa": 67.593, "mean_coordination": 5.714, "mean_bond_length_angstrom": 1.959, "formation_energy_ev_per_atom": -2.925, "static_dielectric_constant": 17.586, "refractive_index": 2.032, "tauc_gap_ev": 4.37, "bulk_modulus_gpa": 55.918, "shear_modulus_gpa": 26.027, "electronic_dielectric_constant": 3.941, "hse06_gap_between_levels_at_gamma_ev": 4.249, "failures": [], "structure_from_the_learned_potential": {"cubic_cell_side_angstrom": 11.68, "positions_angstrom": {"Nb": [[11.146, 8.304, 10.306], [0.155, 10.804, 8.568], [8.932, 2.103, 11.457], [0.535, 8.082, 2.108], [9.459, 4.828, 4.842], [1.295, 9.099, 5.579], [10.623, 10.791, 0.68], [4.322, 3.167, 3.538], [2.561, 11.61, 3.197], [4.739, 2.196, 0.059], [5.864, 4.535, 5.747], [10.948, 0.327, 4.022], [2.483, 7.251, 10.457]], "O": [[10.092, 3.616, 6.145], [3.606, 10.851, 10.346], [1.974, 4.26, 7.358], [1.465, 9.061, 10.086], [0.912, 11.111, 0.174], [5.24, 2.925, 1.958], [6.247, 3.75, 7.604], [5.403, 0.459, 0.313], [10.814, 10.336, 10.219], [1.611, 6.086, 2.329], [0.051, 9.905, 2.178], [10.765, 6.853, 2.146], [2.551, 8.055, 6.468], [1.946, 5.929, 5.389], [6.042, 8.417, 8.269], [3.19, 10.727, 1.639], [11.331, 10.468, 4.743], [7.102, 6.158, 9.489], [2.521, 10.479, 4.612], [5.257, 2.763, 5.174], [0.566, 6.822, 10.811], [7.629, 4.281, 5.136], [2.291, 3.317, 4.9], [3.78, 1.234, 3.549], [1.086, 10.378, 6.97], [11.679, 5.978, 7.794], [9.688, 6.453, 5.532], [10.346, 0.921, 11.462], [10.673, 8.765, 0.388], [7.73, 1.276, 0.837], [6.184, 10.004, 10.378], [1.371, 3.96, 10.574], [8.24, 3.464, 9.985], [1.918, 8.352, 0.797], [9.094, 5.831, 11.675], [4.162, 10.487, 8.024], [9.813, 7.195, 9.557], [9.44, 3.385, 0.945], [8.375, 1.98, 7.654], [9.503, 1.025, 5.175], [0.139, 2.764, 7.92], [3.895, 8.531, 11.026], [10.587, 0.29, 7.87], [8.651, 8.263, 7.299], [4.323, 5.505, 6.83], [7.721, 0.837, 10.008], [8.629, 10.501, 0.326], [1.569, 0.195, 9.066], [1.272, 8.252, 3.775], [3.032, 2.925, 0.534], [2.667, 3.946, 2.635], [5.857, 2.968, 10.514], [8.989, 4.994, 2.976], [2.139, 5.869, 9.056], [8.915, 5.755, 7.848], [10.101, 0.09, 2.346], [0.954, 0.865, 3.148], [3.585, 7.649, 8.78], [6.599, 6.374, 6.226], [11.382, 4.565, 4.021], [0.213, 1.534, 5.66], [11.21, 8.807, 8.341], [2.905, 1.444, 7.159], [11.467, 8.094, 5.988], [3.628, 1.701, 10.184], [10.564, 4.497, 9.671], [4.859, 4.946, 4.144], [0.107, 4.396, 1.15], [5.439, 1.183, 8.418], [3.029, 5.858, 11.651]], "Ta": [[10.074, 5.191, 1.468], [8.815, 5.358, 9.809], [3.547, 0.521, 8.767], [7.281, 7.077, 7.76], [1.607, 2.561, 6.486], [6.794, 2.415, 8.745], [2.438, 10.104, 11.657], [0.599, 4.433, 8.937], [1.97, 4.477, 0.716], [7.102, 11.348, 11.32], [2.736, 6.237, 7.188], [1.492, 4.986, 3.879], [10.04, 1.827, 6.793], [4.707, 9.23, 9.309], [10.36, 7.28, 7.334]]}}, "structure_relaxed_by_dft": {"cubic_cell_side_angstrom": 11.611, "positions_angstrom": {"Nb": [[11.147, 8.268, 10.29], [0.146, 10.78, 8.532], [8.909, 2.135, 11.478], [0.655, 8.019, 2.03], [9.287, 4.817, 4.829], [1.244, 9.065, 5.536], [10.758, 10.843, 0.657], [4.228, 3.017, 3.482], [2.241, 11.447, 3.011], [4.693, 2.088, 0.065], [5.734, 4.475, 5.699], [10.765, 0.297, 4.047], [2.56, 7.184, 10.448]], "O": [[10.166, 3.58, 5.956], [3.61, 10.767, 10.195], [1.942, 4.197, 7.317], [1.477, 8.998, 10.021], [1.008, 11.221, 11.6], [5.237, 2.786, 1.97], [6.127, 3.749, 7.621], [5.431, 0.393, 0.251], [10.755, 10.266, 10.182], [1.626, 6.146, 2.255], [0.635, 10.057, 2.119], [10.739, 6.892, 2.11], [2.495, 8.009, 6.418], [1.797, 5.881, 5.369], [5.963, 8.311, 8.092], [3.263, 10.777, 1.529], [11.184, 10.342, 4.697], [7.061, 6.145, 9.506], [2.397, 10.399, 4.478], [5.097, 2.679, 5.159], [0.615, 6.786, 10.869], [7.533, 4.128, 5.156], [2.033, 3.311, 4.813], [3.412, 1.254, 3.396], [1.028, 10.341, 6.913], [0.038, 5.954, 7.77], [9.559, 6.421, 5.565], [10.374, 0.996, 11.405], [10.873, 8.825, 0.529], [7.742, 1.2, 0.87], [6.231, 9.954, 10.175], [1.398, 3.861, 10.505], [8.177, 3.487, 10.058], [2.113, 8.274, 0.751], [9.115, 5.782, 0.115], [4.137, 10.438, 7.877], [9.794, 7.155, 9.592], [9.408, 3.341, 1.123], [8.351, 2.135, 7.662], [9.34, 1.005, 5.186], [0.082, 2.721, 7.863], [3.978, 8.49, 10.915], [10.449, 0.285, 7.861], [8.589, 8.213, 7.354], [4.236, 5.493, 6.76], [7.772, 0.873, 9.946], [8.719, 10.432, 0.225], [1.562, 0.266, 8.929], [1.156, 8.158, 3.775], [2.974, 2.781, 0.622], [2.676, 4.027, 2.631], [5.8, 2.959, 10.503], [8.771, 5.119, 3.001], [2.115, 5.804, 9.054], [8.886, 5.695, 7.877], [10.039, 11.508, 2.315], [0.731, 0.971, 3.13], [3.527, 7.601, 8.712], [6.58, 6.249, 6.179], [11.16, 4.674, 3.748], [0.167, 1.376, 5.679], [11.174, 8.747, 8.346], [2.944, 1.474, 7.034], [11.35, 8.053, 5.977], [3.594, 1.672, 10.114], [10.509, 4.461, 9.662], [4.788, 4.869, 4.12], [0.164, 4.338, 1.191], [5.451, 1.167, 8.4], [3.123, 5.743, 11.559]], "Ta": [[10.065, 5.161, 1.635], [8.781, 5.362, 9.874], [3.562, 0.535, 8.637], [7.234, 6.967, 7.729], [1.533, 2.506, 6.428], [6.751, 2.462, 8.769], [2.483, 10.065, 11.56], [0.594, 4.38, 8.895], [1.993, 4.391, 0.688], [7.173, 11.246, 11.202], [2.645, 6.209, 7.172], [1.399, 5.001, 3.815], [9.965, 1.84, 6.769], [4.715, 9.191, 9.18], [10.284, 7.238, 7.331]]}}, "run_times": ["melt and quench on the learned potential PET-MAD-S 1.6, 6 runs (98 atoms): 4,068 to 7,505 s each on 4 vCPUs (AMD EPYC, Intel Xeon).", "r²SCAN+rVV10 relaxation in VASP, 6 runs (98 atoms): 383 to 1,455 s each on 16 vCPUs (AMD EPYC, Intel Xeon).", "r²SCAN response to a field in VASP, 4 runs (98 atoms): 2,227 to 3,249 s each on 16 vCPUs (AMD EPYC, Intel Xeon).", "r²SCAN+rVV10 force constants in VASP, 4 runs (98 atoms): 567 to 1,220 s each on 16 vCPUs (AMD EPYC, Intel Xeon).", "r²SCAN+rVV10 elastic constants in VASP, 6 runs (98 atoms): 1,061 to 1,434 s each on 16 vCPUs (AMD EPYC, Intel Xeon).", "HSE06 levels in VASP, 4 runs (98 atoms): 211 to 529 s each on 16 vCPUs (AMD EPYC).", "r²SCAN optical spectrum in VASP, 4 runs (98 atoms): 539 to 862 s each on 16 vCPUs (AMD EPYC, Intel Xeon).", "r²SCAN response to a field in VASP (again, by damped steps, as the Born charges had missed their sum rule) (98 atoms): 4,603 s on 16 vCPUs (Intel Xeon)."]}